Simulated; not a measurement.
{"formula": "K2Bi2SeS3", "space_group": "P1", "property": "band gap", "method": {"name": "HSE06, without phonons or spin–orbit coupling, but for the values that name the coupling", "program": "dft", "known_error": "In our tests on 56 compounds of Tl, Pb or Bi, HSE06 without spin–orbit coupling missed the measured gap by 0.5 eV on average, and was usually too wide."}, "notes": ["HSE06's band edges were sought on its k-mesh, at points where the ground state's bands lie at or near their edges, and where its own levels pointed to a narrower gap. So a place that symmetry doesn't fix is usually taken from those bands, and is only rough.", "The change that spin–orbit coupling makes to the gap is from HSE06 made self-consistent with it.", "In our tests on 16 gaps under 4 eV, HSE06 with the coupling was 0.2 eV narrower than measured on average, and it can be 1 eV narrower in an ionic crystal.", "Coordinates of k are in the reciprocal axes of the conventional cell."], "values": {"band_gap_eV": 1.9, "gap_type": "indirect", "valence_top_at": "zone-boundary point k = (0.5, −0.5, 0)", "conduction_bottom_at": "zone-boundary point k = (0.5, 0.5, −0.5)", "least_direct_gap_eV": 2.08, "least_direct_gap_at": "near k = (−0.52, 0.46, 0.28)", "band_gap_with_spin_orbit_eV": 1.55, "gap_type_with_spin_orbit": "direct, or nearly so", "least_direct_gap_with_spin_orbit_eV": 1.55}, "structure": {"cell": {"a": 6.197, "b": 6.336, "c": 7.205, "alpha": 112.38, "beta": 111.41, "gamma": 91.6}, "sites": [["K", "1a", 0, 0, 0], ["K", "1a", 0.2658, 0.7408, 0.5107], ["Bi", "1a", 0.5369, 0.452, 0.9985], ["Bi", "1a", 0.7171, 0.2759, 0.4916], ["Se", "1a", 0.9629, 0.4887, 0.9726], ["S", "1a", 0.3214, 0.2494, 0.5295], ["S", "1a", 0.51, 0.0611, 0.0226], ["S", "1a", 0.7448, 0.6676, 0.4662]], "relaxed_in": "r²SCAN+rVV10", "starting_structure": "a calculated one from the Open Quantum Materials Database"}, "ground_state": {"method": "r²SCAN+rVV10", "program": "dft", "energy_above_hull_meV_per_atom": 57, "band_gap_eV": 1.56, "band_gap_with_spin_orbit_eV": 1.22, "magnetic_order": "none"}, "run_times": {"this_property": ["HSE06 single point with band energies, 2 runs (8 atoms): 22 s (3×3×3 k-mesh, bands at 5 k-points) and 28 s (48 k-points, bands at 6 k-points) on 16 vCPUs (Intel Xeon).", "HSE06+SOC single point with band energies (8 atoms, 3×3×3 k-mesh, bands at 5 k-points): 2.7 min on 16 vCPUs (Intel Xeon).", "Together these used 57 vCPU-minutes."]}}